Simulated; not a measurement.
{"series": "the reactions of one O vacancy (at O92, a vacancy of O) in a stack of amorphous HfO₂ on amorphous InGaZn₄O₇, by the reagent", "what_changes": "the reagent", "about": "These values are gathered from the members' own records, and the series may have further members that aren't given here. A pair of members is compared in the methods that have both. The methods disagree on it if two put it in opposite orders, each by more than any stated margin, and it's otherwise too close to tell if one is within that margin. Signs are counted likewise. A percentage is null where the mean size is within the margin. Agreement between methods doesn't show that they're right.", "quantities": [{"quantity": "the barrier from the start, in eV", "methods_and_checks": ["Plane-wave PAW DFT, with waves that fade out about a cutoff of 510 eV and end at 561, the one k-point (¼, ¼, ¼) and 0.01 eV of Gaussian smearing. A learned potential proposed each route, and r²SCAN and HSE06 each relaxed its ends and its elastic band, unless a member's note says otherwise. The other hybrids are single points on HSE06's path, and the other functionals on r²SCAN's. Each member has its own lowest route, so the partner atoms can differ, as well as what the series changes. A route has a start and an end. Each is this route's own local minimum, with the reactants or the products side by side, and their lowest form can lie well under it. Against 10 measured activation energies of H₂'s reaction with dangling bonds and of the H's loss, with zero-point terms, HSE06 was 0.35 eV off on average (16% of their size). That missed our marks, but beat predicting no change between like cases. The others' mean misses were: HISS 0.36 eV (17%), r²SCAN 0.39 eV (18%). At the Si and Ge of a channel, its barriers counted from H₂ in the gas were on average 0.33 eV too low (21%), and its energies to free an H atom 0.48 eV too high (18%). Some of the measured barriers count from H₂ dissolved in the oxide, which could move that first error by 0.1 eV (6%) either way. Those are all in Si, SiGe, SiC or SiO₂, and no other material's, passivant's or step's energy was checked."], "members": [{"member": "H that leaves", "note": "The step is H in the O vacancy → the vacancy + H on a nearby anion, in a cell of charge +1. In HSE06 the path passes a well of at least 0.53 eV, so it is more than one step, and only one of its tops was climbed. In r²SCAN another route's end, with the products placed otherwise, lies 0.10 eV under this one's, so the barrier from there is that much higher.", "HSE06": 1.27, "HISS": 1.53, "r²SCAN": 1.23}, {"member": "a proton that strips its H", "note": "The step is H in the O vacancy + H on a nearby anion → the vacancy + H₂, in a cell of charge +2. In r²SCAN another route's start, with the reactants placed otherwise, lies 0.10 eV under this one's, so the barrier from there is that much higher.", "HSE06": 1.07, "HISS": 1.16, "r²SCAN": 0.95}], "agreement": {"margin": 0.05, "all methods": {"on_each_member's_sign": {"agree": 2, "disagree": 0}, "on_each_pair's_order": {"agree": 1, "disagree": 0}}, "HISS against HSE06": {"on_each_member's_sign": {"agree": 2, "disagree": 0}, "on_each_pair's_order": {"agree": 1, "disagree": 0}, "mean_difference": 0.175, "mean_absolute_difference_as_percent_of_the_mean_size": 15.0, "mean_absolute_difference_in_changes_between_members_as_percent_of_their_mean_size": 85.0}, "r²SCAN against HSE06": {"on_each_member's_sign": {"agree": 2, "disagree": 0}, "on_each_pair's_order": {"agree": 1, "disagree": 0}, "mean_difference": -0.08, "mean_absolute_difference_as_percent_of_the_mean_size": 6.8, "mean_absolute_difference_in_changes_between_members_as_percent_of_their_mean_size": 40.0}}}, {"quantity": "the reverse barrier, in eV", "methods_and_checks": [{"for": ["H that leaves", "a proton that strips its H"], "about": "Plane-wave PAW DFT, with waves that fade out about a cutoff of 510 eV and end at 561, the one k-point (¼, ¼, ¼) and 0.01 eV of Gaussian smearing. A learned potential proposed each route, and r²SCAN and HSE06 each relaxed its ends and its elastic band, unless a member's note says otherwise. The other hybrids are single points on HSE06's path, and the other functionals on r²SCAN's. Each member has its own lowest route, so the partner atoms can differ, as well as what the series changes. A route has a start and an end. Each is this route's own local minimum, with the reactants or the products side by side, and their lowest form can lie well under it. Against 10 measured activation energies of H₂'s reaction with dangling bonds and of the H's loss, with zero-point terms, HSE06 was 0.35 eV off on average (16% of their size). That missed our marks, but beat predicting no change between like cases. The others' mean misses were: HISS 0.36 eV (17%), r²SCAN 0.39 eV (18%). At the Si and Ge of a channel, its barriers counted from H₂ in the gas were on average 0.33 eV too low (21%), and its energies to free an H atom 0.48 eV too high (18%). Some of the measured barriers count from H₂ dissolved in the oxide, which could move that first error by 0.1 eV (6%) either way. Those are all in Si, SiGe, SiC or SiO₂, and no other material's, passivant's or step's energy was checked."}, {"for": ["H₂"], "about": "Plane-wave PAW DFT, with waves that fade out about a cutoff of 510 eV and end at 561, the one k-point (¼, ¼, ¼) and 0.01 eV of Gaussian smearing. A learned potential proposed each route, and r²SCAN and HSE06 each relaxed its ends and its elastic band, unless a member's note says otherwise. The other hybrids are single points on HSE06's path, and the other functionals on r²SCAN's. Each member has its own lowest route, so the partner atoms can differ, as well as what the series changes. A route has a start and an end. Each is this route's own local minimum, with the reactants or the products side by side, and their lowest form can lie well under it. A site alone was relaxed once from the clean stack's structure, with no search for lower forms. Against 10 measured activation energies of H₂'s reaction with dangling bonds and of the H's loss, with zero-point terms, HSE06 was 0.35 eV off on average (16% of their size). That missed our marks, but beat predicting no change between like cases. The others' mean misses were: HISS 0.36 eV (17%), r²SCAN 0.39 eV (18%). At the Si and Ge of a channel, its barriers counted from H₂ in the gas were on average 0.33 eV too low (21%), and its energies to free an H atom 0.48 eV too high (18%). Some of the measured barriers count from H₂ dissolved in the oxide, which could move that first error by 0.1 eV (6%) either way. Those are all in Si, SiGe, SiC or SiO₂, and no other material's, passivant's or step's energy was checked."}], "members": [{"member": "H that leaves", "note": "The step is H in the O vacancy → the vacancy + H on a nearby anion, in a cell of charge +1. In HSE06 the path passes a well of at least 0.53 eV, so it is more than one step, and only one of its tops was climbed. In r²SCAN another route's end, with the products placed otherwise, lies 0.10 eV under this one's, so the barrier from there is that much higher.", "HSE06": 0.97, "HISS": 1.06, "r²SCAN": 0.81}, {"member": "H₂", "note": "The step is the O vacancy + H₂ → 2 H on its cations. In HSE06 the program warned that an end may lie above its minimum, which would make the barrier from it too low. In HSE06 the path passes a well of at least 0.29 eV, so it is more than one step, and only one of its tops was climbed. In r²SCAN the path passes a well of at least 0.28 eV, so it is more than one step, and only one of its tops was climbed. The two paths differ in whether Ga9–O241 changes, so some of the functionals' spread may come from that.", "r²SCAN": 1.14, "r²SCAN+rVV10": 1.12, "RPBE": 0.73}, {"member": "a proton that strips its H", "note": "The step is H in the O vacancy + H on a nearby anion → the vacancy + H₂, in a cell of charge +2. In r²SCAN another route's start, with the reactants placed otherwise, lies 0.10 eV under this one's, so the barrier from there is that much higher.", "HSE06": 0.16, "HISS": 0.24, "r²SCAN": 0.13}], "agreement": {"margin": 0.05, "all methods": {"on_each_member's_sign": {"agree": 3, "disagree": 0}, "on_each_pair's_order": {"agree": 1, "disagree": 0}}, "HSE06 against r²SCAN": {"on_each_member's_sign": {"agree": 2, "disagree": 0}, "on_each_pair's_order": {"agree": 1, "disagree": 0}, "mean_difference": 0.095, "mean_absolute_difference_as_percent_of_the_mean_size": 20.2, "mean_absolute_difference_in_changes_between_members_as_percent_of_their_mean_size": 19.1}, "HISS against r²SCAN": {"on_each_member's_sign": {"agree": 2, "disagree": 0}, "on_each_pair's_order": {"agree": 1, "disagree": 0}, "mean_difference": 0.18, "mean_absolute_difference_as_percent_of_the_mean_size": 38.3, "mean_absolute_difference_in_changes_between_members_as_percent_of_their_mean_size": 20.6}}}, {"quantity": "the reaction energy, in eV", "methods_and_checks": ["Plane-wave PAW DFT, with waves that fade out about a cutoff of 510 eV and end at 561, the one k-point (¼, ¼, ¼) and 0.01 eV of Gaussian smearing. A learned potential proposed each route, and r²SCAN and HSE06 each relaxed its ends and its elastic band, unless a member's note says otherwise. The other hybrids are single points on HSE06's path, and the other functionals on r²SCAN's. Each member has its own lowest route, so the partner atoms can differ, as well as what the series changes. A route has a start and an end. Each is this route's own local minimum, with the reactants or the products side by side, and their lowest form can lie well under it. Against 10 measured activation energies of H₂'s reaction with dangling bonds and of the H's loss, with zero-point terms, HSE06 was 0.35 eV off on average (16% of their size). That missed our marks, but beat predicting no change between like cases. The others' mean misses were: HISS 0.36 eV (17%), r²SCAN 0.39 eV (18%). At the Si and Ge of a channel, its barriers counted from H₂ in the gas were on average 0.33 eV too low (21%), and its energies to free an H atom 0.48 eV too high (18%). Some of the measured barriers count from H₂ dissolved in the oxide, which could move that first error by 0.1 eV (6%) either way. Those are all in Si, SiGe, SiC or SiO₂, and no other material's, passivant's or step's energy was checked."], "members": [{"member": "H that leaves", "note": "The step is H in the O vacancy → the vacancy + H on a nearby anion, in a cell of charge +1. In HSE06 the path passes a well of at least 0.53 eV, so it is more than one step, and only one of its tops was climbed. In r²SCAN another route's end, with the products placed otherwise, lies 0.10 eV under this one's, so the barrier from there is that much higher.", "HSE06": 0.3, "HISS": 0.48, "r²SCAN": 0.42}, {"member": "a proton that strips its H", "note": "The step is H in the O vacancy + H on a nearby anion → the vacancy + H₂, in a cell of charge +2. In r²SCAN another route's start, with the reactants placed otherwise, lies 0.10 eV under this one's, so the barrier from there is that much higher.", "HSE06": 0.91, "HISS": 0.92, "r²SCAN": 0.82}], "agreement": {"margin": 0.05, "all methods": {"on_each_member's_sign": {"agree": 2, "disagree": 0}, "on_each_pair's_order": {"agree": 1, "disagree": 0}}, "HISS against HSE06": {"on_each_member's_sign": {"agree": 2, "disagree": 0}, "on_each_pair's_order": {"agree": 1, "disagree": 0}, "mean_difference": 0.095, "mean_absolute_difference_as_percent_of_the_mean_size": 15.7, "mean_absolute_difference_in_changes_between_members_as_percent_of_their_mean_size": 27.9}, "r²SCAN against HSE06": {"on_each_member's_sign": {"agree": 2, "disagree": 0}, "on_each_pair's_order": {"agree": 1, "disagree": 0}, "mean_difference": 0.015, "mean_absolute_difference_as_percent_of_the_mean_size": 17.4, "mean_absolute_difference_in_changes_between_members_as_percent_of_their_mean_size": 34.4}}}]}